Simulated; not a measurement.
{"material": "amorphous SiO₂/largely crystalline HfO₂ with an oxide layer of 50% Gd and 50% Zr", "family": "dipole layers between amorphous silica and largely crystalline hafnia", "design": {"dopant": "Gd", "codopant": "Zr", "share": 50}, "added_cations_1e14_per_cm2": {"Gd": 3.63, "Zr": 3.63}, "method": "Learned potentials made this structure. NEP89 quenched the two films, and PET-MAD relaxed them, and then, with every mass set to 25 u, melted the middle of the stack at 5000 K, held it at 3200 K for 4.5 ps, cooled it to 1400 K in 9 ps and then to 100 K, and relaxed it. r²SCAN in VASP at 420 eV (PAW, Γ point, dipole correction) then relaxed it for up to 12 steps, towards 0.12 eV/Å. Atoms tagged 0 stayed where the potentials put them, and those tagged 2 moved as one body. A threshold shift is the vacuum step of a blank, which is the same stack with a layer of HfO₂, less this stack's. The learned potential is poor for open 4f shells, so it melted Y in place of Gd, and only the DFT relaxation tells the two apart. There Gd is trivalent, with its 4f electrons held in the core, so their levels are left out of the gap. Our DFT code has no PAW file of Eu, Gd or Yb with 4f in the core, so VASP calculated these cells. The undoped ones are our DFT code's.", "check_against_measurements": "This method missed its check: for six elements, differences between mean shifts were 0.32 V off, where 0.25 was allowed and predicting no change gives 0.44. That supports a large change's direction, and not its size. The other quantities are unchecked. Measured with Gd alone, in other stacks: about −0.35 V from a cap of unknown dose, though +0.11 V without the gate's silicon overlayer (Caraveo-Frescas et al., Applied Physics Letters, 2012). No measured shift was compared for Zr.", "limits": "There is no silicon channel, gate metal or fixed charge, and the layer was put at the interface by hand. The potentials have no explicit long-range electrostatics. PET-MAD's energies favour large dipoles more than r²SCAN's do, so it probably exaggerates differences between layers. The slab's free faces can set its gap. The melt's height is fixed by an assumed volume for each oxide, which the added thickness mostly repeats.", "note": "This is one small glass. Its step scatters from glass to glass by 0.6 to 1.2 V, depending on the layer, so only the mean of many is a prediction. A state's shares are of its weight inside VASP's PAW spheres, and another division would give other shares.", "zero_of_the_shifts": "The blank only adds HfO₂ to HfO₂, which should shift nothing, yet its vacuum step lies 0.26 ± 0.05 V from that of the stack with no layer, for an unknown cause. So the zero of these shifts is unsure by about that much, and those from the blank were mostly more negative than the measured ones. This layer's mean shift is negative from the blank and positive from the stack with no layer, so the calculation doesn't show which way it moves a threshold.", "threshold_shift_of_all_cells_V": {"mean": -0.202, "standard_error": 0.063, "cells": 128, "mean_from_the_stack_with_no_layer": 0.063}, "r2SCAN": {"vacuum_step_hafnia_less_silica_eV": 0.546, "slab_gap_eV": 3.638, "highest_filled_state_shares": {"O": 0.89, "Si": 0.0, "Hf": 0.1, "Zr": 0.0, "Gd": 0.01}, "lowest_empty_state_shares": {"O": 0.34, "Si": 0.16, "Hf": 0.02, "Zr": 0.25, "Gd": 0.23}, "threshold_shift_V": -1.0, "largest_force_left_eV_per_angstrom": 0.131, "dopants": {"Gd": {"effective_coordination_number": 5.27, "oxygen_bond_angstrom": 2.279, "share_of_its_oxygens_on_Si": 0.59, "share_of_its_oxygens_on_Hf": 0.45}, "Zr": {"effective_coordination_number": 5.29, "oxygen_bond_angstrom": 2.09, "share_of_its_oxygens_on_Si": 0.26, "share_of_its_oxygens_on_Hf": 0.74}}, "Si_O_Si_bridges": 42, "oxygens_on_one_Si": 13, "O_O_bonds": 0}, "structure_from_the_learned_potentials": {"cell_angstrom": [10.5, 10.5, 30.0], "elements": "O O Si Si Si O O O Si O O Si O O Si O Si O Si Si O O O O O Si O Si O O O O Si O Si Si O O Si O O O O Si O O O O O O Si O O Si O O O O O O Si O Si O Si Si O O O Si Si O O O O O O O Hf O O Hf O Hf O Hf Hf O Hf O Hf Hf O O Hf O O O Hf O O O O O O Hf O O Hf O O Hf O O Hf O Hf O Hf O Hf Hf Hf O Hf O Hf O O O Hf O O O O O O O O O Hf O O Hf O O Zr O O O O O Gd Zr O O Zr O Zr O Gd Gd O O Gd O", "tags": "1110001110011001101110100001111000000010001001111010111100111110101110002211112111212211122112112221222112211121111121111221221112121211221111121111111111111111111111", "positions_angstrom": [[5.079, 8.067, 10.077], [7.584, 4.008, 14.852], [0.889, 6.504, 11.492], [5.177, 0.056, 7.209], [10.236, 8.836, 7.594], [8.065, 0.122, 8.908], [2.635, 1.755, 11.091], [0.472, 0.546, 10.387], [8.827, 5.001, 15.25], [1.141, 4.42, 7.988], [4.697, 5.555, 6.028], [0.477, 3.918, 13.08], [9.085, 1.207, 13.677], [2.021, 5.082, 5.623], [1.091, 3.98, 6.422], [1.816, 7.512, 12.467], [2.581, 1.649, 12.761], [6.965, 6.523, 7.171], [9.447, 10.356, 10.098], [4.786, 4.413, 9.794], [1.294, 6.396, 9.917], [5.476, 10.496, 8.772], [8.205, 6.918, 9.562], [4.266, 1.364, 6.809], [8.49, 2.088, 7.179], [3.159, 6.142, 6.154], [2.283, 10.496, 5.838], [4.683, 9.637, 10.084], [1.117, 5.082, 12.169], [9.895, 3.165, 12.137], [5.337, 5.54, 10.836], [9.384, 10.019, 6.799], [2.674, 8.983, 6.352], [4.204, 9.258, 6.929], [2.622, 1.268, 6.822], [8.585, 3.684, 6.835], [8.774, 4.814, 8.015], [2.877, 6.382, 7.741], [2.041, 0.69, 9.998], [6.706, 0.15, 6.602], [2.934, 7.616, 5.47], [1.292, 8.655, 7.183], [8.728, 1.19, 10.946], [8.154, 0.487, 7.33], [1.854, 2.555, 6.243], [8.708, 9.242, 11.109], [3.182, 4.603, 9.615], [1.64, 0.4, 13.073], [5.217, 2.957, 10.238], [9.471, 7.399, 7.402], [7.883, 8.08, 15.378], [7.084, 4.106, 6.244], [7.071, 7.342, 11.779], [8.788, 2.024, 12.35], [5.418, 10.293, 11.391], [4.554, 7.387, 12.557], [10.009, 3.853, 5.989], [5.543, 4.683, 8.392], [1.801, 3.0, 13.433], [9.849, 7.009, 11.661], [8.481, 7.636, 10.993], [10.113, 4.561, 14.295], [3.199, 7.498, 13.45], [2.164, 1.002, 8.382], [5.539, 7.05, 11.295], [2.068, 5.464, 8.804], [8.959, 9.13, 14.658], [3.086, 9.88, 10.079], [9.355, 4.806, 16.782], [8.352, 6.4, 8.034], [6.032, 5.204, 6.918], [10.206, 9.215, 9.175], [9.345, 3.305, 22.886], [1.839, 10.166, 22.267], [7.45, 0.514, 19.839], [9.736, 1.563, 20.781], [7.82, 7.061, 19.231], [3.878, 5.519, 17.101], [3.282, 8.566, 22.715], [2.128, 3.609, 18.704], [7.841, 4.249, 20.98], [7.959, 9.106, 18.872], [9.924, 8.65, 24.53], [5.919, 3.784, 21.419], [1.87, 1.571, 24.192], [3.051, 1.53, 22.529], [8.763, 0.547, 15.515], [4.911, 5.643, 21.693], [3.859, 9.114, 19.239], [4.099, 3.348, 22.681], [8.657, 1.387, 22.681], [0.51, 10.424, 20.609], [9.954, 10.379, 18.546], [6.781, 4.722, 23.426], [6.122, 10.368, 21.41], [4.277, 0.384, 20.412], [9.736, 7.0, 22.644], [7.183, 7.713, 24.457], [5.907, 6.586, 23.505], [4.477, 3.162, 19.832], [9.85, 10.141, 22.39], [1.475, 3.522, 22.392], [1.951, 8.618, 24.345], [6.675, 1.927, 21.939], [6.538, 1.123, 15.051], [0.596, 6.892, 24.105], [1.693, 6.781, 22.407], [1.93, 1.783, 20.715], [6.174, 7.14, 20.414], [2.456, 5.143, 20.647], [1.862, 4.997, 24.415], [6.054, 1.697, 17.062], [4.347, 7.085, 19.323], [8.348, 6.542, 14.992], [3.192, 1.713, 19.043], [5.988, 5.163, 19.497], [8.69, 5.209, 22.646], [1.713, 4.374, 15.957], [0.918, 3.665, 20.408], [3.026, 6.451, 14.688], [1.036, 6.941, 20.425], [2.994, 5.142, 22.706], [0.482, 3.354, 24.086], [2.761, 8.296, 20.77], [8.352, 8.509, 23.052], [9.866, 1.389, 24.374], [2.382, 7.064, 16.769], [10.263, 5.339, 20.653], [8.06, 8.334, 16.976], [7.35, 10.303, 23.049], [3.94, 5.106, 19.134], [9.886, 5.18, 24.426], [5.898, 9.012, 19.358], [5.367, 8.357, 22.268], [7.377, 6.731, 22.068], [10.44, 8.545, 20.212], [3.912, 6.733, 23.767], [4.278, 10.49, 22.953], [7.626, 0.369, 17.322], [7.646, 8.882, 21.016], [8.72, 1.635, 18.78], [3.083, 8.822, 17.359], [7.199, 2.477, 12.359], [0.658, 10.239, 23.979], [0.984, 8.249, 16.014], [1.594, 6.598, 18.504], [1.161, 10.042, 17.27], [10.001, 3.332, 18.924], [4.108, 1.546, 13.408], [4.989, 3.083, 15.979], [2.066, 10.298, 19.176], [1.798, 1.53, 17.34], [5.185, 9.979, 13.769], [0.573, 3.265, 17.113], [7.206, 2.896, 18.213], [4.535, 0.771, 17.833], [6.039, 3.024, 14.042], [3.236, 8.968, 14.098], [3.6, 4.456, 15.362], [9.483, 2.036, 16.735], [0.68, 9.293, 13.996], [6.56, 1.405, 10.396], [6.451, 8.574, 14.794], [4.718, 4.403, 13.71], [8.187, 4.935, 18.877], [0.28, 0.189, 15.614]]}, "structure_after_r2SCAN": {"cell_angstrom": [10.5, 10.5, 30.0], "elements": "O O Si Si Si O O O Si O O Si O O Si O Si O Si Si O O O O O Si O Si O O O O Si O Si Si O O Si O O O O Si O O O O O O Si O O Si O O O O O O Si O Si O Si Si O O O Si Si O O O O O O O Hf O O Hf O Hf O Hf Hf O Hf O Hf Hf O O Hf O O O Hf O O O O O O Hf O O Hf O O Hf O O Hf O Hf O Hf O Hf Hf Hf O Hf O Hf O O O Hf O O O O O O O O O Hf O O Hf O O Zr O O O O O Gd Zr O O Zr O Zr O Gd Gd O O Gd O", "tags": "1110001110011001101110100001111000000010001001111010111100111110101110002211112111212211122112112221222112211121111121111221221112121211221111121111111111111111111111", "positions_angstrom": [[5.093, 8.08, 10.007], [7.48, 4.017, 14.65], [0.84, 6.506, 11.388], [5.177, 0.056, 7.209], [10.236, 8.836, 7.594], [8.065, 0.122, 8.908], [2.607, 1.837, 11.036], [0.489, 0.51, 10.394], [8.72, 4.988, 15.042], [1.141, 4.42, 7.988], [4.697, 5.555, 6.028], [0.471, 3.941, 12.97], [8.996, 1.146, 13.649], [2.021, 5.082, 5.623], [1.091, 3.98, 6.422], [1.78, 7.543, 12.267], [2.568, 1.72, 12.701], [6.965, 6.523, 7.171], [9.45, 10.356, 10.097], [4.78, 4.433, 9.798], [1.215, 6.417, 9.812], [5.476, 10.496, 8.772], [8.173, 6.92, 9.553], [4.266, 1.364, 6.809], [8.49, 2.088, 7.179], [3.159, 6.142, 6.154], [2.283, 10.496, 5.838], [4.693, 9.647, 10.071], [1.105, 5.07, 12.019], [9.98, 3.047, 12.07], [5.364, 5.567, 10.798], [9.384, 10.019, 6.799], [2.674, 8.983, 6.352], [4.204, 9.258, 6.929], [2.622, 1.268, 6.822], [8.585, 3.684, 6.835], [8.774, 4.814, 8.015], [2.877, 6.382, 7.741], [2.043, 0.708, 9.999], [6.706, 0.15, 6.602], [2.934, 7.616, 5.47], [1.292, 8.655, 7.183], [8.749, 1.172, 10.92], [8.154, 0.487, 7.33], [1.854, 2.555, 6.243], [8.724, 9.232, 11.091], [3.178, 4.65, 9.642], [1.596, 0.511, 13.014], [5.162, 2.972, 10.256], [9.471, 7.399, 7.402], [7.845, 8.093, 15.064], [7.084, 4.106, 6.244], [7.042, 7.374, 11.767], [8.797, 1.988, 12.34], [5.438, 10.298, 11.365], [4.505, 7.448, 12.456], [10.009, 3.853, 5.989], [5.543, 4.683, 8.392], [1.845, 3.108, 13.42], [9.806, 6.977, 11.625], [8.45, 7.638, 10.986], [10.009, 4.623, 14.069], [3.114, 7.528, 13.298], [2.164, 1.002, 8.382], [5.527, 7.078, 11.249], [2.068, 5.464, 8.804], [8.748, 9.061, 14.088], [3.098, 9.91, 10.095], [9.277, 4.744, 16.537], [8.352, 6.4, 8.034], [6.032, 5.204, 6.918], [10.206, 9.215, 9.175], [9.194, 3.224, 22.491], [1.688, 10.084, 21.872], [7.497, 0.47, 19.76], [9.726, 1.602, 20.472], [7.625, 7.129, 18.686], [3.718, 5.472, 16.84], [3.131, 8.484, 22.32], [1.967, 3.501, 18.35], [7.7, 4.127, 20.626], [7.914, 9.148, 18.64], [9.773, 8.568, 24.135], [5.786, 3.709, 21.097], [1.719, 1.489, 23.797], [2.9, 1.448, 22.134], [8.562, 0.324, 15.458], [4.721, 5.546, 21.302], [3.72, 9.056, 18.864], [3.948, 3.266, 22.286], [8.506, 1.305, 22.286], [0.382, 10.388, 20.248], [9.836, 10.421, 18.28], [6.63, 4.64, 23.031], [5.935, 10.315, 21.081], [4.115, 0.379, 20.077], [9.585, 6.918, 22.25], [7.032, 7.631, 24.062], [5.756, 6.504, 23.11], [4.372, 3.112, 19.406], [9.699, 10.059, 21.995], [1.324, 3.44, 21.997], [1.8, 8.536, 23.95], [6.468, 1.865, 21.629], [6.44, 1.092, 14.935], [0.446, 6.81, 23.71], [1.542, 6.7, 22.012], [1.812, 1.73, 20.335], [6.052, 7.145, 20.019], [2.293, 5.088, 20.26], [1.712, 4.915, 24.02], [5.894, 1.703, 16.875], [4.239, 7.071, 18.991], [8.23, 6.527, 14.862], [3.044, 1.657, 18.682], [5.889, 5.171, 19.159], [8.539, 5.128, 22.252], [1.523, 4.566, 15.794], [0.776, 3.593, 20.052], [2.915, 6.394, 14.428], [0.824, 6.893, 20.092], [2.843, 5.061, 22.311], [0.331, 3.272, 23.691], [2.584, 8.232, 20.382], [8.202, 8.427, 22.657], [9.715, 1.307, 23.979], [2.047, 6.837, 16.447], [10.08, 5.266, 20.307], [8.305, 8.756, 16.512], [7.199, 10.221, 22.655], [3.86, 5.084, 18.841], [9.735, 5.098, 24.032], [5.764, 9.072, 19.056], [5.216, 8.276, 21.873], [7.216, 6.628, 21.662], [10.244, 8.509, 19.801], [3.761, 6.651, 23.372], [4.127, 10.408, 22.558], [7.4, 0.378, 17.271], [7.492, 8.748, 20.656], [8.593, 1.656, 18.553], [2.833, 8.604, 17.086], [7.232, 2.515, 12.265], [0.507, 10.157, 23.585], [0.806, 8.119, 15.617], [1.269, 6.497, 18.187], [1.034, 9.895, 16.976], [9.889, 3.285, 18.58], [4.091, 1.612, 13.308], [4.846, 3.078, 15.772], [1.946, 10.238, 18.839], [1.659, 1.424, 16.966], [5.094, 9.956, 13.732], [0.446, 3.181, 16.806], [7.077, 2.881, 18.0], [4.367, 0.67, 17.477], [5.945, 3.009, 13.876], [3.121, 8.986, 13.951], [3.44, 4.404, 15.094], [9.293, 1.943, 16.484], [0.461, 9.309, 13.667], [6.576, 1.441, 10.359], [6.309, 8.498, 14.756], [4.65, 4.401, 13.505], [8.088, 4.945, 18.563], [0.048, 0.03, 15.408]]}, "run_times": ["melt and quench of 2 cells with the learned potential PET-MAD, 64 runs (166 atoms): 2,068 to 4,930 s each on 4 vCPUs (AMD EPYC, Intel Xeon).", "r²SCAN relaxation in VASP, 128 runs (166 atoms): 1,004 to 11,550 s each on 16 vCPUs (AMD EPYC, Intel Xeon).", "HSE06 single point in VASP, 4 runs (166 atoms): 1,607 to 2,056 s each on 16 vCPUs (AMD EPYC, Intel Xeon)."]}